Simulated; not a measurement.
{"material": "ZrVSi on AlP(001)", "family": "metallic compounds on III–V and II–VI semiconductors", "design": {"semiconductor": "AlP", "face": "(001)", "contact": "ZrVSi"}, "name": "ZrVSi on AlP(001)", "semiconductor": "AlP", "semiconductor_face": "(001)", "contact": "ZrVSi", "contact_structure": "relaxed from COD 9008332", "contact_space_group": "P4/nmm", "spin": "none, so any magnetic order is left out", "terminating_element": null, "segregated_element": null, "method": "Periodic cells of alternating semiconductor and contact, each with two interfaces and its own orientation of the contact, which takes the strain. The learned potential PET-MAD chose each cell's endings and arrangement. Our DFT code then relaxed all but the semiconductor's middle in r²SCAN (PAW, 480 eV). A barrier joins r²SCAN's Fermi level to the bulk's HSE06 band edges through the electrostatic potential in that middle, with spin–orbit coupling in the valence edge. It and the interface energy are means of the cell's two interfaces. The interface energy is against the bulk semiconductor and the strained contact, whose strain energy is the learned potential's, at the chemical potentials given, which are in the middle of any range that is left free, and against the pure element for any added atoms. That with no reservoir has each cell at the potentials that favour it least, of those that the two crystals allow. A relaxation has settled once its forces are under 0.12 eV/Å and the next step promises under 0.03 eV, or once they are under 0.35 eV/Å and two steps have gained under 0.03 eV.", "check_against_measurements": {"summary": "This method failed its comparison with measurements on such contacts. Against 47 published barriers of cleanly laid contacts on III–V crystals, nearly all pure metals and two on an antimony-covered face, it was 0.30 eV off (root mean square), and 0.19 eV too low on average. The difference between two contacts on one crystal was 0.22 eV off, which is worse than the 0.17 eV of predicting none, though the difference between two semiconductors under one metal did beat that. These compounds, the ordered alloys and interface energies are unchecked. So these values are this method's, and aren't known to be a real contact's.", "properties": {}}, "notes": ["every interface is clean and at 0 K; the search lets the outer 3 to 4 Å of each crystal mix, which for a reactive metal can take up most or all of the contact, as that may be only 11 Å thick", "the search is short and can miss the lowest arrangement, and the barriers have no image lowering or band bending", "the k-mesh is shifted to leave out the zone's centre, so states at a band's very edge aren't sampled; a negative barrier means that the Fermi level lies in the band, and its size is rough", "VASP supplied the band edges' small steps from the k-mesh to the true extrema, and the spin–orbit shift"], "caution": "Some of these results are doubtful; see the notes after them.", "electron_barrier_eV": 0.23, "hole_barrier_eV": 2.03, "hse06_band_gap_eV": 2.26, "interface_energy_J_per_m2": 0.28, "interface_energy_with_no_reservoir_J_per_m2": 2.4, "values_are": "means over the cells", "cells_without_a_result": 0, "barrier_standard_error_eV": 0.18, "barrier_standard_error_is": "from these cells' scatter", "chemical_potentials_against_the_elements_eV": {"Al": -0.75, "P": -0.75, "Zr": -0.81, "V": -0.81, "Si": -0.81}, "cells": [{"contact_face": "(001)", "contact_strains_percent": [5.2, 5.2], "area_angstrom2": 59.9, "formula": "Al32P36Si16V16Zr24", "electron_barrier_eV": -0.07, "hole_barrier_eV": 2.33, "interface_energy_J_per_m2": 0.14, "k_mesh": [4, 4, 1], "largest_force_eV_per_angstrom": 0.091, "relaxation_settled": true, "thickest_mixed_layer_angstrom": 0.0, "contact_atoms": 56, "contact_atoms_over_3.6_angstrom_from_the_semiconductors": 40, "structure_from_the_learned_potential": {"lattice_angstrom": [[7.738, 0.0, 0.0], [0.0, 7.738, 0.0], [1.94, 1.934, 39.64]], "species": ["Si", "Si", "Si", "Si", "Zr", "Zr", "Zr", "Zr", "Zr", "Zr", "Zr", "Zr", "P", "P", "P", "P", "Al", "Al", "Al", "Al", "P", "P", "P", "P", "Al", "Al", "Al", "Al", "P", "P", "P", "P", "Al", "Al", "Al", "Al", "P", "P", "P", "P", "Al", "Al", "Al", "Al", "P", "P", "P", "P", "Al", "Al", "Al", "Al", "P", "P", "P", "P", "Al", "Al", "Al", "Al", "P", "P", "P", "P", "Al", "Al", "Al", "Al", "P", "P", "P", "P", "Al", "Al", "Al", "Al", "P", "P", "P", "P", "Zr", "Zr", "Zr", "Zr", "Zr", "Zr", "Zr", "Zr", "Si", "Si", "Si", "Si", "V", "V", "V", "V", "V", "V", "V", "V", "Si", "Si", "Si", "Si", "Zr", "Zr", "Zr", "Zr", "Zr", "Zr", "Zr", "Zr", "Si", "Si", "Si", "Si", "V", "V", "V", "V", "V", "V", "V", "V"], "cartesian_positions_angstrom": [[1.932, 0.01, -13.903], [5.801, 3.879, -13.903], [5.801, 0.01, -13.903], [1.932, 3.879, -13.903], [3.867, 5.815, -13.158], [3.867, 1.946, -13.158], [-0.002, 5.815, -13.158], [-0.002, 1.946, -13.158], [1.933, 7.747, -11.161], [5.802, 3.878, -11.161], [1.933, 3.878, -11.161], [5.802, 7.747, -11.161], [3.868, 5.814, -10.406], [3.868, 1.944, -10.406], [-0.001, 1.944, -10.406], [-0.001, 5.814, -10.406], [1.935, 5.805, -8.869], [5.804, 5.805, -8.869], [5.804, 1.935, -8.869], [1.935, 1.935, -8.869], [1.935, 3.869, -7.526], [1.935, 7.738, -7.526], [5.803, 7.738, -7.526], [5.803, 3.869, -7.526], [3.869, 3.87, -6.134], [3.869, 0.001, -6.134], [-0.0, 3.87, -6.134], [-0.0, 0.001, -6.134], [3.869, 5.804, -4.788], [3.869, 1.935, -4.788], [0.0, 5.804, -4.788], [0.0, 1.935, -4.788], [5.804, 1.935, -3.42], [5.804, 5.804, -3.42], [1.935, 1.935, -3.42], [1.935, 5.804, -3.42], [5.804, 3.869, -2.052], [5.804, 0.0, -2.052], [1.935, 3.869, -2.052], [1.935, 0.0, -2.052], [0.0, 0.0, -0.684], [0.0, 3.869, -0.684], [3.869, 0.0, -0.684], [3.869, 3.869, -0.684], [0.0, 1.935, 0.684], [0.0, 5.804, 0.684], [3.869, 1.935, 0.684], [3.869, 5.804, 0.684], [1.935, 5.804, 2.052], [1.935, 1.935, 2.052], [5.804, 5.804, 2.052], [5.804, 1.935, 2.052], [1.935, 0.0, 3.42], [1.935, 3.869, 3.42], [5.804, 0.0, 3.42], [5.804, 3.869, 3.42], [3.869, 3.869, 4.788], [3.869, 0.0, 4.788], [7.738, 3.869, 4.788], [7.738, 0.0, 4.788], [3.868, 5.804, 6.178], [3.868, 1.934, 6.178], [7.737, 5.804, 6.178], [7.737, 1.934, 6.178], [1.933, 5.803, 7.521], [5.802, 5.803, 7.521], [5.802, 1.934, 7.521], [1.933, 1.934, 7.521], [1.932, 3.868, 8.916], [5.802, 7.737, 8.916], [1.932, 7.737, 8.916], [5.802, 3.868, 8.916], [3.868, 3.864, 10.256], [-0.001, 7.734, 10.256], [3.868, 7.734, 10.256], [-0.001, 3.864, 10.256], [3.87, 1.93, 11.795], [0.0, 1.93, 11.795], [0.0, 5.8, 11.795], [3.87, 5.8, 11.795], [1.934, 3.863, 12.549], [5.803, 7.733, 12.549], [1.934, 7.733, 12.549], [5.803, 3.863, 12.549], [0.003, 1.942, 14.55], [3.872, 1.942, 14.55], [0.003, 5.811, 14.551], [3.872, 5.811, 14.551], [1.935, 0.006, 15.29], [1.935, 3.875, 15.29], [5.805, 3.875, 15.29], [5.805, 0.006, 15.29], [3.868, 0.006, 17.016], [3.868, 3.875, 17.016], [-0.002, 0.006, 17.016], [-0.002, 3.875, 17.016], [5.804, 1.94, 17.019], [5.804, 5.81, 17.019], [1.934, 1.94, 17.019], [1.934, 5.81, 17.019], [3.871, 1.94, 18.728], [3.871, 5.81, 18.728], [0.002, 1.94, 18.728], [0.002, 5.81, 18.728], [5.806, 0.008, 19.468], [5.806, 3.877, 19.468], [1.937, 0.008, 19.468], [1.937, 3.877, 19.468], [3.872, 1.945, 21.566], [3.872, 5.814, 21.566], [0.003, 1.945, 21.566], [0.003, 5.814, 21.566], [5.805, 0.009, 22.302], [5.805, 3.878, 22.302], [1.936, 0.009, 22.302], [1.936, 3.878, 22.302], [3.868, 0.009, 24.011], [3.868, 3.879, 24.011], [-0.001, 0.009, 24.011], [-0.001, 3.879, 24.011], [5.804, 1.944, 24.009], [5.804, 5.813, 24.009], [1.935, 1.944, 24.009], [1.935, 5.813, 24.009]]}, "structure_relaxed_in_r2scan": {"lattice_angstrom": [[7.738, 0.0, 0.0], [0.0, 7.738, 0.0], [1.937, 1.935, 39.68]], "species": ["Si", "Si", "Si", "Si", "Zr", "Zr", "Zr", "Zr", "Zr", "Zr", "Zr", "Zr", "P", "P", "P", "P", "Al", "Al", "Al", "Al", "P", "P", "P", "P", "Al", "Al", "Al", "Al", "P", "P", "P", "P", "Al", "Al", "Al", "Al", "P", "P", "P", "P", "Al", "Al", "Al", "Al", "P", "P", "P", "P", "Al", "Al", "Al", "Al", "P", "P", "P", "P", "Al", "Al", "Al", "Al", "P", "P", "P", "P", "Al", "Al", "Al", "Al", "P", "P", "P", "P", "Al", "Al", "Al", "Al", "P", "P", "P", "P", "Zr", "Zr", "Zr", "Zr", "Zr", "Zr", "Zr", "Zr", "Si", "Si", "Si", "Si", "V", "V", "V", "V", "V", "V", "V", "V", "Si", "Si", "Si", "Si", "Zr", "Zr", "Zr", "Zr", "Zr", "Zr", "Zr", "Zr", "Si", "Si", "Si", "Si", "V", "V", "V", "V", "V", "V", "V", "V"], "cartesian_positions_angstrom": [[1.933, 0.007, -13.925], [5.802, 3.877, -13.925], [5.802, 0.007, -13.925], [1.933, 3.877, -13.925], [3.867, 5.811, -13.158], [3.867, 1.941, -13.158], [-0.002, 5.811, -13.158], [-0.002, 1.941, -13.158], [1.933, 7.744, -11.19], [5.803, 3.875, -11.19], [1.933, 3.875, -11.19], [5.803, 7.744, -11.19], [3.868, 5.81, -10.409], [3.868, 1.94, -10.409], [-0.001, 1.94, -10.409], [-0.001, 5.81, -10.409], [1.934, 5.806, -8.886], [5.804, 5.806, -8.886], [5.804, 1.937, -8.886], [1.934, 1.937, -8.886], [1.934, 3.871, -7.53], [1.934, 7.74, -7.53], [5.804, 7.74, -7.53], [5.804, 3.871, -7.53], [3.869, 3.869, -6.158], [3.869, 0.0, -6.158], [-0.0, 3.869, -6.158], [-0.0, 0.0, -6.158], [3.869, 5.804, -4.788], [3.869, 1.935, -4.788], [0.0, 5.804, -4.788], [0.0, 1.935, -4.788], [5.804, 1.935, -3.42], [5.804, 5.804, -3.42], [1.935, 1.935, -3.42], [1.935, 5.804, -3.42], [5.804, 3.869, -2.052], [5.804, 0.0, -2.052], [1.935, 3.869, -2.052], [1.935, 0.0, -2.052], [0.0, 0.0, -0.684], [0.0, 3.869, -0.684], [3.869, 0.0, -0.684], [3.869, 3.869, -0.684], [0.0, 1.935, 0.684], [0.0, 5.804, 0.684], [3.869, 1.935, 0.684], [3.869, 5.804, 0.684], [1.935, 5.804, 2.052], [1.935, 1.935, 2.052], [5.804, 5.804, 2.052], [5.804, 1.935, 2.052], [1.935, 0.0, 3.42], [1.935, 3.869, 3.42], [5.804, 0.0, 3.42], [5.804, 3.869, 3.42], [3.869, 3.869, 4.788], [3.869, 0.0, 4.788], [7.738, 3.869, 4.788], [7.738, 0.0, 4.788], [3.868, 5.804, 6.162], [3.868, 1.934, 6.162], [7.738, 5.804, 6.162], [7.738, 1.934, 6.162], [1.934, 5.803, 7.531], [5.803, 5.803, 7.531], [5.803, 1.934, 7.531], [1.934, 1.934, 7.531], [1.934, 3.868, 8.905], [5.803, 7.737, 8.905], [1.934, 7.737, 8.905], [5.803, 3.868, 8.905], [3.868, 3.867, 10.262], [-0.001, 7.736, 10.262], [3.868, 7.736, 10.262], [-0.001, 3.867, 10.262], [3.867, 1.932, 11.784], [-0.002, 1.932, 11.784], [-0.002, 5.801, 11.784], [3.867, 5.801, 11.784], [1.933, 3.864, 12.561], [5.802, 7.734, 12.561], [1.933, 7.734, 12.561], [5.802, 3.864, 12.561], [0.001, 1.943, 14.531], [3.87, 1.943, 14.531], [0.001, 5.812, 14.531], [3.87, 5.812, 14.531], [1.935, 0.007, 15.296], [1.935, 3.876, 15.296], [5.804, 3.876, 15.296], [5.804, 0.007, 15.296], [3.869, 0.007, 17.0], [3.869, 3.876, 17.0], [-0.0, 0.007, 17.0], [-0.0, 3.876, 17.0], [5.804, 1.942, 17.008], [5.804, 5.811, 17.008], [1.934, 1.942, 17.008], [1.934, 5.811, 17.008], [3.869, 1.942, 18.727], [3.869, 5.811, 18.727], [-0.0, 1.942, 18.727], [-0.0, 5.811, 18.727], [5.804, 0.007, 19.487], [5.804, 3.877, 19.487], [1.935, 0.007, 19.487], [1.935, 3.877, 19.487], [3.869, 1.942, 21.56], [3.869, 5.812, 21.56], [-0.0, 1.942, 21.56], [-0.0, 5.812, 21.56], [5.804, 0.008, 22.321], [5.804, 3.877, 22.321], [1.935, 0.008, 22.321], [1.935, 3.877, 22.321], [3.869, 0.008, 24.05], [3.869, 3.877, 24.05], [-0.0, 0.008, 24.05], [-0.0, 3.877, 24.05], [5.804, 1.943, 24.042], [5.804, 5.812, 24.042], [1.934, 1.943, 24.042], [1.934, 5.812, 24.042]]}}, {"contact_face": "(001)", "contact_strains_percent": [5.2, 5.2], "area_angstrom2": 74.9, "formula": "Al40P45Si20V20Zr31", "electron_barrier_eV": 0.57, "hole_barrier_eV": 1.69, "interface_energy_J_per_m2": 0.1, "rough_electron_barriers_at_the_semiconductors_upper_and_lower_faces_from_the_field_in_its_middle_eV": [0.89, 0.24], "k_mesh": [4, 4, 1], "largest_force_eV_per_angstrom": 0.061, "relaxation_settled": true, "thickest_mixed_layer_angstrom": 2.2, "contact_atoms": 71, "contact_atoms_over_3.6_angstrom_from_the_semiconductors": 50, "structure_from_the_learned_potential": {"lattice_angstrom": [[3.869, 7.738, 0.0], [-7.738, 3.869, 0.0], [-3.863, 0.003, 40.328]], "species": ["Si", "Si", "Si", "Si", "Si", "Zr", "Zr", "Zr", "Zr", "Zr", "Zr", "Zr", "Zr", "Zr", "Zr", "P", "P", "P", "P", "P", "Al", "Al", "Al", "Al", "Al", "Zr", "P", "P", "P", "P", "P", "Al", "Al", "Al", "Al", "Al", "P", "P", "P", "P", "P", "Al", "Al", "Al", "Al", "Al", "P", "P", "P", "P", "P", "Al", "Al", "Al", "Al", "Al", "P", "P", "P", "P", "P", "Al", "Al", "Al", "Al", "Al", "P", "P", "P", "P", "P", "Al", "Al", "Al", "Al", "Al", "P", "P", "P", "P", "P", "Al", "Al", "Al", "Al", "Al", "P", "P", "P", "P", "P", "Al", "Al", "Al", "Al", "Al", "P", "P", "P", "P", "P", "Zr", "Zr", "Zr", "Zr", "Zr", "Zr", "Zr", "Zr", "Zr", "Zr", "Si", "Si", "Si", "Si", "Si", "V", "V", "V", "V", "V", "V", "V", "V", "V", "V", "Si", "Si", "Si", "Si", "Si", "Zr", "Zr", "Zr", "Zr", "Zr", "Zr", "Zr", "Zr", "Zr", "Zr", "Si", "Si", "Si", "Si", "Si", "V", "V", "V", "V", "V", "V", "V", "V", "V", "V"], "cartesian_positions_angstrom": [[-3.485, 2.717, -14.248], [-0.387, 5.036, -14.249], [-5.805, 5.811, -14.254], [-2.719, 8.135, -14.221], [2.716, 7.356, -14.223], [-0.001, 7.746, -13.591], [-3.09, 5.417, -13.541], [-0.781, 2.337, -13.542], [-2.32, 10.837, -13.53], [-5.422, 8.524, -13.53], [-5.803, 5.816, -11.487], [-0.368, 5.073, -11.457], [-3.496, 2.69, -11.455], [-2.682, 8.105, -11.416], [2.688, 7.387, -11.418], [0.002, 7.75, -10.961], [-0.776, 2.369, -10.819], [-3.093, 5.395, -10.816], [-2.391, 10.818, -10.858], [-5.346, 8.553, -10.856], [-1.047, 9.777, -9.035], [1.049, 5.695, -9.023], [-1.662, 5.671, -8.862], [-2.202, 2.08, -8.865], [-5.808, 5.805, -8.805], [-3.866, 9.676, -8.792], [-1.953, 7.785, -7.73], [1.956, 7.7, -7.74], [-5.86, 3.792, -7.506], [1.991, 3.951, -7.501], [-1.934, 3.874, -7.39], [0.004, 7.739, -6.224], [-3.912, 3.852, -6.115], [-3.822, 7.738, -6.133], [-0.046, 0.0, -6.134], [0.042, 3.887, -6.114], [0.0, 9.673, -4.788], [-3.869, 5.804, -4.788], [-3.869, 9.673, -4.788], [0.0, 1.935, -4.788], [0.0, 5.804, -4.788], [1.935, 5.804, -3.42], [-1.935, 1.935, -3.42], [-1.935, 5.804, -3.42], [-1.935, 9.673, -3.42], [-5.804, 5.804, -3.42], [1.935, 7.738, -2.052], [-1.935, 3.869, -2.052], [-1.935, 7.738, -2.052], [-5.804, 3.869, -2.052], [1.935, 3.869, -2.052], [-3.869, 7.738, -0.684], [0.0, 0.0, -0.684], [0.0, 3.869, -0.684], [0.0, 7.738, -0.684], [-3.869, 3.869, -0.684], [-3.869, 9.673, 0.684], [0.0, 1.935, 0.684], [0.0, 5.804, 0.684], [-3.869, 1.935, 0.684], [-3.869, 5.804, 0.684], [-1.935, 5.804, 2.052], [-1.935, 9.673, 2.052], [-5.804, 5.804, 2.052], [1.935, 5.804, 2.052], [-1.935, 1.935, 2.052], [-1.935, 7.738, 3.42], [-5.804, 3.869, 3.42], [1.935, 3.869, 3.42], [1.935, 7.738, 3.42], [-1.935, 3.869, 3.42], [0.0, 3.869, 4.788], [0.0, 7.738, 4.788], [-3.869, 3.869, 4.788], [-3.869, 7.738, 4.788], [0.0, 0.0, 4.788], [-0.001, 5.804, 6.171], [-3.828, 1.939, 6.17], [-3.8, 5.788, 6.153], [-3.94, 9.688, 6.152], [-0.042, 1.93, 6.17], [-5.777, 5.795, 7.414], [-1.963, 9.68, 7.414], [-1.888, 5.739, 7.586], [1.885, 5.87, 7.585], [-1.935, 1.933, 7.642], [1.924, 3.836, 8.78], [-1.928, 7.771, 8.782], [-5.806, 3.868, 8.765], [-1.872, 3.856, 9.127], [1.868, 7.75, 9.128], [-3.872, 7.744, 10.114], [0.114, 0.38, 10.22], [-3.988, 3.498, 10.22], [-0.212, 8.431, 10.285], [0.21, 3.18, 10.285], [-4.278, 5.012, 12.192], [-3.464, 10.476, 12.192], [1.132, 4.289, 12.296], [-1.135, 7.328, 12.296], [-1.938, 1.941, 12.385], [0.715, 1.601, 12.793], [-0.715, 10.013, 12.795], [1.562, 6.986, 12.8], [-1.56, 4.632, 12.799], [-3.867, 7.746, 12.829], [-4.249, 5.029, 14.906], [-3.481, 10.464, 14.907], [1.158, 4.258, 14.944], [-1.147, 7.366, 14.944], [-1.929, 1.942, 14.988], [-1.549, 4.657, 15.588], [1.556, 6.967, 15.589], [-6.957, 5.423, 15.607], [-4.644, 2.331, 15.607], [-3.866, 7.746, 15.606], [-2.327, 8.912, 17.353], [-0.764, 0.379, 17.349], [-3.101, 3.508, 17.348], [-5.408, 6.582, 17.353], [0.002, 5.812, 17.346], [-2.708, 6.198, 17.35], [2.713, 5.425, 17.35], [0.383, 8.512, 17.351], [-5.801, 3.876, 17.348], [-0.378, 3.112, 17.35], [-1.161, 7.359, 19.062], [-3.478, 10.454, 19.067], [-1.932, 1.943, 19.05], [-4.254, 5.039, 19.067], [1.167, 4.265, 19.062], [-3.866, 7.748, 19.813], [1.55, 6.975, 19.805], [-4.639, 2.331, 19.806], [0.777, 1.558, 19.805], [-1.544, 4.652, 19.805], [-1.156, 7.362, 21.9], [-3.477, 10.457, 21.903], [-1.929, 1.946, 21.895], [-4.25, 5.042, 21.903], [1.168, 4.268, 21.9], [-3.864, 7.749, 22.65], [1.55, 6.976, 22.637], [-4.637, 2.331, 22.636], [0.778, 1.559, 22.636], [-1.54, 4.652, 22.637], [-2.304, 8.908, 24.352], [-0.771, 0.401, 24.341], [-3.092, 3.489, 24.341], [-5.428, 6.59, 24.352], [0.004, 5.814, 24.357], [-2.691, 6.196, 24.35], [2.699, 5.433, 24.35], [0.388, 8.516, 24.348], [-5.8, 3.88, 24.348], [-0.38, 3.112, 24.348]]}, "structure_relaxed_in_r2scan": {"lattice_angstrom": [[3.869, 7.738, 0.0], [-7.738, 3.869, 0.0], [-3.867, 0.001, 40.409]], "species": ["Si", "Si", "Si", "Si", "Si", "Zr", "Zr", "Zr", "Zr", "Zr", "Zr", "Zr", "Zr", "Zr", "Zr", "P", "P", "P", "P", "P", "Al", "Al", "Al", "Al", "Al", "Zr", "P", "P", "P", "P", "P", "Al", "Al", "Al", "Al", "Al", "P", "P", "P", "P", "P", "Al", "Al", "Al", "Al", "Al", "P", "P", "P", "P", "P", "Al", "Al", "Al", "Al", "Al", "P", "P", "P", "P", "P", "Al", "Al", "Al", "Al", "Al", "P", "P", "P", "P", "P", "Al", "Al", "Al", "Al", "Al", "P", "P", "P", "P", "P", "Al", "Al", "Al", "Al", "Al", "P", "P", "P", "P", "P", "Al", "Al", "Al", "Al", "Al", "P", "P", "P", "P", "P", "Zr", "Zr", "Zr", "Zr", "Zr", "Zr", "Zr", "Zr", "Zr", "Zr", "Si", "Si", "Si", "Si", "Si", "V", "V", "V", "V", "V", "V", "V", "V", "V", "V", "Si", "Si", "Si", "Si", "Si", "Zr", "Zr", "Zr", "Zr", "Zr", "Zr", "Zr", "Zr", "Zr", "Zr", "Si", "Si", "Si", "Si", "Si", "V", "V", "V", "V", "V", "V", "V", "V", "V", "V"], "cartesian_positions_angstrom": [[-3.478, 2.715, -14.277], [-0.389, 5.039, -14.277], [-5.803, 5.812, -14.295], [-2.73, 8.132, -14.268], [2.732, 7.361, -14.268], [0.002, 7.746, -13.607], [-3.074, 5.404, -13.523], [-0.793, 2.35, -13.522], [-2.296, 10.826, -13.52], [-5.441, 8.538, -13.519], [-5.802, 5.812, -11.503], [-0.373, 5.064, -11.484], [-3.49, 2.692, -11.486], [-2.73, 8.087, -11.446], [2.736, 7.407, -11.447], [0.001, 7.748, -10.965], [-0.756, 2.352, -10.805], [-3.109, 5.402, -10.805], [-2.374, 10.799, -10.868], [-5.36, 8.565, -10.868], [-1.059, 9.736, -9.059], [1.065, 5.738, -9.05], [-1.67, 5.684, -8.874], [-2.195, 2.06, -8.876], [-5.802, 5.804, -8.791], [-3.864, 9.673, -8.813], [-1.956, 7.786, -7.706], [1.959, 7.694, -7.71], [-5.84, 3.79, -7.489], [1.974, 3.949, -7.487], [-1.933, 3.871, -7.392], [0.002, 7.739, -6.222], [-3.905, 3.864, -6.116], [-3.823, 7.743, -6.151], [-0.042, -0.005, -6.153], [0.038, 3.874, -6.115], [0.0, 9.673, -4.788], [-3.869, 5.804, -4.788], [-3.869, 9.673, -4.788], [0.0, 1.935, -4.788], [0.0, 5.804, -4.788], [1.935, 5.804, -3.42], [-1.935, 1.935, -3.42], [-1.935, 5.804, -3.42], [-1.935, 9.673, -3.42], [-5.804, 5.804, -3.42], [1.935, 7.738, -2.052], [-1.935, 3.869, -2.052], [-1.935, 7.738, -2.052], [-5.804, 3.869, -2.052], [1.935, 3.869, -2.052], [-3.869, 7.738, -0.684], [0.0, 0.0, -0.684], [0.0, 3.869, -0.684], [0.0, 7.738, -0.684], [-3.869, 3.869, -0.684], [-3.869, 9.673, 0.684], [0.0, 1.935, 0.684], [0.0, 5.804, 0.684], [-3.869, 1.935, 0.684], [-3.869, 5.804, 0.684], [-1.935, 5.804, 2.052], [-1.935, 9.673, 2.052], [-5.804, 5.804, 2.052], [1.935, 5.804, 2.052], [-1.935, 1.935, 2.052], [-1.935, 7.738, 3.42], [-5.804, 3.869, 3.42], [1.935, 3.869, 3.42], [1.935, 7.738, 3.42], [-1.935, 3.869, 3.42], [0.0, 3.869, 4.788], [0.0, 7.738, 4.788], [-3.869, 3.869, 4.788], [-3.869, 7.738, 4.788], [0.0, 0.0, 4.788], [0.001, 5.804, 6.159], [-3.828, 1.939, 6.16], [-3.793, 5.789, 6.139], [-3.946, 9.689, 6.139], [-0.042, 1.93, 6.159], [-5.768, 5.795, 7.402], [-1.971, 9.682, 7.402], [-1.882, 5.749, 7.584], [1.883, 5.86, 7.586], [-1.935, 1.936, 7.638], [1.93, 3.826, 8.764], [-1.93, 7.782, 8.764], [-5.804, 3.87, 8.741], [-1.855, 3.861, 9.105], [1.854, 7.751, 9.106], [-3.87, 7.74, 10.103], [0.106, 0.364, 10.203], [-3.974, 3.512, 10.202], [-0.217, 8.446, 10.269], [0.216, 3.168, 10.27], [-4.25, 5.016, 12.143], [-3.485, 10.473, 12.146], [1.132, 4.276, 12.249], [-1.129, 7.343, 12.251], [-1.932, 1.941, 12.361], [0.73, 1.589, 12.794], [-0.726, 10.031, 12.794], [1.562, 6.985, 12.797], [-1.558, 4.634, 12.797], [-3.867, 7.746, 12.818], [-4.24, 5.024, 14.849], [-3.493, 10.467, 14.851], [1.143, 4.244, 14.897], [-1.139, 7.378, 14.898], [-1.932, 1.942, 14.961], [-1.548, 4.663, 15.603], [1.553, 6.96, 15.603], [-6.951, 5.412, 15.612], [-4.651, 2.342, 15.612], [-3.867, 7.746, 15.612], [-2.328, 8.912, 17.341], [-0.759, 0.368, 17.342], [-3.105, 3.518, 17.342], [-5.405, 6.58, 17.342], [0.002, 5.812, 17.343], [-2.712, 6.204, 17.341], [2.717, 5.419, 17.341], [0.376, 8.515, 17.34], [-5.801, 3.877, 17.349], [-0.371, 3.108, 17.34], [-1.162, 7.361, 19.061], [-3.48, 10.451, 19.07], [-1.932, 1.943, 19.042], [-4.253, 5.042, 19.07], [1.167, 4.262, 19.061], [-3.866, 7.747, 19.858], [1.549, 6.975, 19.846], [-4.638, 2.331, 19.849], [0.775, 1.555, 19.849], [-1.543, 4.65, 19.846], [-1.159, 7.363, 21.896], [-3.481, 10.45, 21.901], [-1.931, 1.943, 21.891], [-4.251, 5.044, 21.901], [1.166, 4.262, 21.896], [-3.866, 7.747, 22.704], [1.551, 6.972, 22.68], [-4.637, 2.334, 22.681], [0.775, 1.553, 22.681], [-1.544, 4.654, 22.68], [-2.295, 8.909, 24.408], [-0.775, 0.394, 24.405], [-3.088, 3.493, 24.405], [-5.437, 6.585, 24.408], [0.003, 5.813, 24.404], [-2.692, 6.192, 24.41], [2.699, 5.434, 24.41], [0.391, 8.52, 24.399], [-5.8, 3.878, 24.41], [-0.385, 3.106, 24.399]]}}, {"contact_face": "(101)", "contact_strains_percent": [5.2, -4.6], "area_angstrom2": 59.9, "formula": "Al32P37Si16V17Zr23", "electron_barrier_eV": 0.18, "hole_barrier_eV": 2.08, "interface_energy_J_per_m2": 0.59, "depth_of_the_deepest_atom_whose_bonding_differs_from_the_bulks_angstrom": 4.1, "k_mesh": [4, 4, 1], "largest_force_eV_per_angstrom": 0.101, "relaxation_settled": true, "thickest_mixed_layer_angstrom": 1.3, "contact_atoms": 56, "contact_atoms_over_3.6_angstrom_from_the_semiconductors": 34, "structure_from_the_learned_potential": {"lattice_angstrom": [[7.738, 0.0, 0.0], [0.0, 7.738, 0.0], [-1.913, 3.87, 38.777]], "species": ["V", "V", "Si", "Si", "Si", "Si", "V", "V", "Zr", "Zr", "Zr", "Zr", "V", "Zr", "P", "P", "P", "P", "Zr", "Al", "Al", "Al", "Al", "P", "P", "P", "P", "Al", "Al", "Al", "Al", "P", "P", "P", "P", "Al", "Al", "Al", "Al", "P", "P", "P", "P", "Al", "Al", "Al", "Al", "P", "P", "P", "P", "Al", "Al", "Al", "Al", "P", "P", "P", "P", "Al", "Al", "Al", "Al", "P", "P", "P", "P", "Al", "Al", "Al", "Al", "P", "P", "P", "P", "Al", "Al", "Al", "Al", "P", "P", "P", "P", "Zr", "Zr", "Zr", "P", "Zr", "Zr", "V", "V", "Si", "Si", "Si", "Si", "V", "V", "Zr", "Zr", "Zr", "Zr", "V", "V", "Si", "Si", "Si", "Si", "V", "V", "Zr", "Zr", "Zr", "Zr", "V", "V", "Si", "Si", "Si", "Si", "V", "V", "Zr", "Zr", "Zr", "Zr"], "cartesian_positions_angstrom": [[5.778, 5.543, -14.746], [1.922, 5.516, -14.68], [7.714, 7.022, -13.922], [3.863, 7.026, -13.917], [1.918, 3.18, -13.895], [5.775, 3.251, -13.805], [3.795, 4.682, -13.012], [0.035, 4.695, -13.041], [7.701, 1.74, -12.648], [3.857, 1.727, -12.642], [5.789, 6.784, -11.971], [1.934, 6.924, -11.975], [1.852, 3.998, -11.533], [5.864, 3.817, -11.032], [1.885, 1.626, -10.849], [5.752, 1.31, -10.835], [3.766, 5.466, -10.608], [0.095, 5.529, -10.587], [0.022, 0.286, -9.553], [1.968, 5.718, -9.01], [5.711, 5.892, -9.032], [2.56, 1.918, -8.619], [5.086, 1.89, -8.607], [5.82, 3.928, -7.636], [1.893, 7.627, -7.522], [5.864, 7.688, -7.474], [1.908, 3.889, -7.518], [3.869, 3.899, -6.181], [3.861, -0.008, -6.143], [-0.018, 3.877, -6.17], [0.029, -0.017, -6.076], [3.869, 5.804, -4.788], [3.869, 1.935, -4.788], [0.0, 5.804, -4.788], [0.0, 1.935, -4.788], [5.804, 1.935, -3.42], [5.804, 5.804, -3.42], [1.935, 1.935, -3.42], [1.935, 5.804, -3.42], [5.804, 3.869, -2.052], [5.804, 0.0, -2.052], [1.935, 3.869, -2.052], [1.935, 0.0, -2.052], [0.0, 0.0, -0.684], [0.0, 3.869, -0.684], [3.869, 0.0, -0.684], [3.869, 3.869, -0.684], [0.0, 1.935, 0.684], [0.0, 5.804, 0.684], [3.869, 1.935, 0.684], [3.869, 5.804, 0.684], [1.935, 5.804, 2.052], [1.935, 1.935, 2.052], [5.804, 5.804, 2.052], [5.804, 1.935, 2.052], [1.935, 0.0, 3.42], [1.935, 3.869, 3.42], [5.804, 0.0, 3.42], [5.804, 3.869, 3.42], [3.869, 3.869, 4.788], [3.869, 0.0, 4.788], [7.738, 3.869, 4.788], [7.738, 0.0, 4.788], [3.878, 5.812, 6.162], [3.873, 1.926, 6.18], [7.729, 5.812, 6.161], [7.733, 1.926, 6.179], [1.934, 5.827, 7.492], [5.804, 5.785, 7.526], [1.933, 1.902, 7.531], [5.804, 1.963, 7.545], [1.935, 3.886, 8.797], [5.802, 7.732, 8.917], [5.804, 3.89, 8.957], [1.932, 7.705, 8.962], [0.085, 3.873, 10.23], [3.787, 3.874, 10.23], [3.931, 0.013, 10.297], [7.673, 0.01, 10.301], [0.146, 2.035, 11.661], [3.729, 2.035, 11.663], [3.739, 5.684, 11.802], [0.134, 5.68, 11.807], [1.933, 7.617, 12.299], [1.939, 3.888, 13.019], [5.806, 4.417, 13.162], [5.805, 7.222, 13.278], [7.538, 1.388, 14.089], [4.07, 1.389, 14.091], [3.771, 6.244, 14.279], [0.095, 6.242, 14.283], [1.935, 7.748, 15.095], [3.854, 3.909, 15.144], [0.02, 3.906, 15.145], [5.806, 7.613, 15.48], [1.935, 5.37, 16.005], [5.806, 5.281, 16.094], [1.939, 2.446, 16.472], [5.806, 2.457, 16.499], [0.085, 7.587, 17.172], [3.789, 7.586, 17.173], [7.753, 4.654, 17.638], [3.856, 4.653, 17.639], [1.937, 6.132, 18.441], [5.807, 6.173, 18.417], [7.748, 2.318, 18.457], [3.862, 2.316, 18.461], [1.934, 3.807, 19.276], [5.803, 3.831, 19.239], [1.933, 0.887, 19.739], [5.811, 0.895, 19.73], [-0.003, 6.1, 20.376], [3.879, 6.1, 20.374], [7.735, 3.162, 20.856], [3.875, 3.165, 20.861], [1.939, 4.679, 21.641], [5.806, 4.672, 21.637], [7.737, 0.816, 21.695], [3.873, 0.825, 21.672], [1.929, 2.338, 22.444], [5.81, 2.332, 22.456], [1.955, 7.14, 22.972], [5.787, 7.135, 22.973], [0.006, 4.594, 23.593], [3.872, 4.604, 23.598]]}, "structure_relaxed_in_r2scan": {"lattice_angstrom": [[7.738, 0.0, 0.0], [0.0, 7.738, 0.0], [-1.914, 3.95, 38.742]], "species": ["V", "V", "Si", "Si", "Si", "Si", "V", "V", "Zr", "Zr", "Zr", "Zr", "V", "Zr", "P", "P", "P", "P", "Zr", "Al", "Al", "Al", "Al", "P", "P", "P", "P", "Al", "Al", "Al", "Al", "P", "P", "P", "P", "Al", "Al", "Al", "Al", "P", "P", "P", "P", "Al", "Al", "Al", "Al", "P", "P", "P", "P", "Al", "Al", "Al", "Al", "P", "P", "P", "P", "Al", "Al", "Al", "Al", "P", "P", "P", "P", "Al", "Al", "Al", "Al", "P", "P", "P", "P", "Al", "Al", "Al", "Al", "P", "P", "P", "P", "Zr", "Zr", "Zr", "P", "Zr", "Zr", "V", "V", "Si", "Si", "Si", "Si", "V", "V", "Zr", "Zr", "Zr", "Zr", "V", "V", "Si", "Si", "Si", "Si", "V", "V", "Zr", "Zr", "Zr", "Zr", "V", "V", "Si", "Si", "Si", "Si", "V", "V", "Zr", "Zr", "Zr", "Zr"], "cartesian_positions_angstrom": [[5.776, 5.531, -14.731], [1.914, 5.494, -14.678], [7.718, 6.986, -13.911], [3.853, 6.986, -13.899], [1.913, 3.167, -13.891], [5.779, 3.224, -13.818], [3.799, 4.65, -13.056], [0.026, 4.67, -13.083], [7.704, 1.719, -12.657], [3.847, 1.705, -12.65], [5.807, 6.765, -11.95], [1.923, 6.901, -11.937], [1.838, 3.944, -11.53], [5.811, 3.788, -11.084], [1.892, 1.591, -10.854], [5.762, 1.298, -10.84], [3.75, 5.405, -10.684], [0.071, 5.461, -10.654], [0.038, 0.22, -9.571], [1.923, 5.732, -9.091], [5.787, 5.884, -9.058], [2.555, 1.948, -8.63], [5.092, 1.873, -8.615], [5.826, 3.93, -7.648], [1.903, 7.646, -7.516], [5.86, 7.676, -7.471], [1.921, 3.932, -7.531], [3.88, 3.905, -6.207], [3.858, -0.016, -6.16], [-0.01, 3.88, -6.197], [0.034, -0.014, -6.092], [3.869, 5.804, -4.788], [3.869, 1.935, -4.788], [0.0, 5.804, -4.788], [0.0, 1.935, -4.788], [5.804, 1.935, -3.42], [5.804, 5.804, -3.42], [1.935, 1.935, -3.42], [1.935, 5.804, -3.42], [5.804, 3.869, -2.052], [5.804, 0.0, -2.052], [1.935, 3.869, -2.052], [1.935, 0.0, -2.052], [0.0, 0.0, -0.684], [0.0, 3.869, -0.684], [3.869, 0.0, -0.684], [3.869, 3.869, -0.684], [0.0, 1.935, 0.684], [0.0, 5.804, 0.684], [3.869, 1.935, 0.684], [3.869, 5.804, 0.684], [1.935, 5.804, 2.052], [1.935, 1.935, 2.052], [5.804, 5.804, 2.052], [5.804, 1.935, 2.052], [1.935, 0.0, 3.42], [1.935, 3.869, 3.42], [5.804, 0.0, 3.42], [5.804, 3.869, 3.42], [3.869, 3.869, 4.788], [3.869, 0.0, 4.788], [7.738, 3.869, 4.788], [7.738, 0.0, 4.788], [3.874, 5.806, 6.153], [3.869, 1.924, 6.177], [7.732, 5.806, 6.153], [7.738, 1.924, 6.177], [1.934, 5.808, 7.509], [5.803, 5.756, 7.529], [1.934, 1.888, 7.562], [5.803, 1.953, 7.556], [1.934, 3.875, 8.822], [5.803, 7.702, 8.899], [5.803, 3.871, 8.962], [1.934, 7.678, 8.972], [0.074, 3.852, 10.27], [3.793, 3.853, 10.268], [3.944, -0.041, 10.31], [7.662, -0.043, 10.31], [0.155, 1.97, 11.643], [3.713, 1.973, 11.644], [3.726, 5.653, 11.847], [0.141, 5.652, 11.849], [1.934, 7.592, 12.308], [1.934, 3.876, 13.057], [5.8, 4.404, 13.245], [5.802, 7.266, 13.264], [7.535, 1.387, 14.097], [4.071, 1.389, 14.096], [3.84, 6.254, 14.333], [0.026, 6.254, 14.336], [1.934, 7.73, 15.081], [3.843, 3.921, 15.152], [0.024, 3.921, 15.152], [5.804, 7.629, 15.492], [1.934, 5.384, 15.966], [5.806, 5.299, 16.062], [1.934, 2.454, 16.46], [5.803, 2.496, 16.482], [0.089, 7.62, 17.166], [3.778, 7.619, 17.164], [7.772, 4.69, 17.622], [3.833, 4.692, 17.618], [1.933, 6.158, 18.419], [5.802, 6.195, 18.381], [7.745, 2.364, 18.444], [3.862, 2.362, 18.444], [1.937, 3.841, 19.253], [5.8, 3.866, 19.216], [1.934, 0.926, 19.712], [5.804, 0.927, 19.705], [-0.011, 6.134, 20.346], [3.879, 6.135, 20.345], [7.732, 3.204, 20.828], [3.872, 3.199, 20.838], [1.935, 4.709, 21.614], [5.801, 4.701, 21.614], [7.736, 0.863, 21.671], [3.871, 0.867, 21.657], [1.933, 2.38, 22.42], [5.805, 2.368, 22.431], [1.947, 7.178, 22.934], [5.791, 7.179, 22.929], [0.002, 4.635, 23.575], [3.863, 4.648, 23.584]]}}], "notes_on_the_results": {"notes": ["in cells 1, 2 and 3 the two interfaces together are rich in the semiconductor's anions, as the search could choose among a face's endings and add atoms; a real contact with fewer to draw on could have another barrier", "at electron barriers under 0.04 eV the Fermi level is inside r²SCAN's own conduction band, whose electrons may hold the barrier up", "in 1 of its 3 cells the two crystals have mixed, so the interface isn't abrupt: the barrier there is that of the mixed layer found, and not of the contact's own crystal and face, and the interface energy includes the heat of that reaction, as far as this thin cell and short search let it go", "the search could add or remove atoms at the chemical potentials given, as if from a reservoir, and the interface energy includes what that gained; had the two crystals been their only source, with pure elements left over, the same cells would give 2.40 J/m², or less if those elements reacted in turn"]}, "run_times": ["structure search with the learned potential PET-MAD, 5 runs (123 to 156 atoms): 563 to 798 s each on 16 vCPUs (AMD EPYC, Intel Xeon).", "r²SCAN relaxation in our DFT code, 3 runs (124 to 156 atoms): 126 to 141 s each on 16 vCPUs (AMD EPYC, Intel Xeon).", "r²SCAN single point in our DFT code (124 atoms): 627 s on 16 vCPUs (Intel Xeon).", "r²SCAN single point in our DFT code, 2 runs (125 to 156 atoms): 250 to 380 s each on 16 vCPUs (Intel Xeon)."]}